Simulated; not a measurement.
{"material": "amorphous Al₀.₇La₀.₃O₁.₅ on InGaAs₂", "family": "amorphous insulators on silicon, germanium and other cubic channels", "design": {"channel": "InGaAs2", "host": "Al", "guest": "La", "share": 0.3, "nitrogen": 0}, "what": "one periodic stack of amorphous Al₀.₇La₀.₃O₁.₅ and InGaAs₂(001), with two interfaces", "formula": "Al42Ga24In24La18As40O102", "method": "A stack is periodic, with two abrupt interfaces on InGaAs₂(001), and has no native oxide, interlayer, hydrogen or fixed charge. Both of the channel's faces end in Ga and In. The insulator has just enough extra anions to take the electrons of the faces' cut bonds. The channel is an unstrained, ordered cell of eight atoms, and not a random alloy. The insulator was melted and quenched between the faces by the learned potential PET-MAD, with every mass set to 25 u, under restraints that keep the channel whole, its back bonds free of anions, the anions apart and the film unpolarised. Then r²SCAN relaxed it for up to about eight steps at one k-point, with the channel's inner planes held, and lined up the two sides by the potentials at their atoms. The insulator's edges are medians over 6 cells of the glass alone, which PET-MAD quenched and r²SCAN relaxed. They are from PBE0 with 1/ε∞ of exact exchange, in one snapshot of PET-MAD's zero-point and 300 K vibrations. The channel's edges are HSE06's at r²SCAN's lattice, with the valence edge raised as spin–orbit coupling raises r²SCAN's. The code is our DFT code, but for the channel's lattice and spin–orbit shift and the glass's ε∞, which are VASP's.", "check_against_measurements": {"summary": "This method failed its check, against internal photoemission from one group on 12 channels and photoemission from seven groups on silicon. Between channels, a change in the insulator's conduction edge over the channel's valence edge was 0.68 eV off (root mean square), where 0.5 was allowed and predicting no change gives 0.70. A change of insulator was 0.69 eV off for electrons, against 0.64, and 0.87 for holes, against 0.92. Without silica, both were about twice as far off as predicting no change. Against internal photoemission, the conduction edges of insulators other than silica lay 0.5 eV too low on silicon, on average, and 0.5 eV too high on germanium. Barriers for holes were 0.7 eV too high on average, and Al₂O₃'s and HfO₂'s on silicon 0.9 to 2.3 eV too high. Nine of the alloy channels weren't compared, SiGe among them. The channel's gap, which the barrier for electrons subtracts, is unchecked, as are the density, the permittivity and the bonds.", "properties": {}}, "caveats": ["The potential feels no long-range field, and it sets where the ions near the interface end up, and so the interface's dipole. Melting eight pairs again in r²SCAN moved their mean barriers by up to 0.7 eV, and the standard errors leave that out.", "A stack has a gap if r²SCAN gives it over 0.3 eV at its one k-point. The others are averaged in, and the mean is unsound if they are the majority.", "By our own rule, a cell is partly crystallised if its cations' strongest Bragg peak is over half a perfect crystal's. Glassy ones have 0.15 to 0.4 of it, and some lie between.", "The hybrid's gaps of these glasses can miss those of real films by about 2 eV either way. Silica's is 9.9 eV against a measured 8.9 (Afanas'ev and Stesmans, 2000)."], "against_photoemission": "This very pair wasn't compared. In the check's Al₂O₃ on InGaAs₂, the insulator's conduction edge over the channel's valence edge is 0.27 eV below one group's measured value, and the barrier for holes is 1.33 eV above what follows from that group's gap of the insulator. This design may miss by another amount.", "this_stack": {"electron_barrier_ev": 3.242, "hole_barrier_ev": 2.723, "r2scan_gap_at_one_k_point_ev": 1.396}, "mean_of_all_stacks": {"electron_barrier_ev": 3.164, "hole_barrier_ev": 2.801, "percent_with_a_gap": 100.0}, "partly_crystallised": false, "strongest_bragg_peak_of_the_cations": 0.158, "mean_atom_of_the_channel_faces": {"bonds_to_insulator_anions": 2.312, "bonds_to_insulator_cations": 0.375, "bonds_along_the_face": 0.0, "share_with_under_four_bonds": 0.062}, "largest_force_left_ev_angstrom": 0.119, "quench_ps": 13.8, "structure_from_learned_potential": {"lattice_angstrom": [[11.782, 0.0, 0.0], [0.0, 11.782, 0.0], [0.0, 0.0, 32.327]], "sites_fractional": [["Ga", 0.0321, 0.0152, 0.4424], ["In", 0.2604, 0.2248, 0.4577], ["Ga", 0.9782, 0.4547, 0.4637], ["In", 0.2716, 0.7422, 0.4665], ["Ga", 0.4855, 0.9764, 0.4361], ["In", 0.7543, 0.2427, 0.4481], ["Ga", 0.4876, 0.4662, 0.4474], ["In", 0.7543, 0.7385, 0.4774], ["As", 0.1184, 0.3641, 0.416], ["As", 0.3857, 0.1252, 0.4014], ["As", 0.1349, 0.8594, 0.4107], ["As", 0.3857, 0.6209, 0.4121], ["As", 0.6242, 0.3725, 0.4026], ["As", 0.8894, 0.1206, 0.4049], ["As", 0.6377, 0.8601, 0.4118], ["As", 0.8896, 0.6256, 0.4214], ["Ga", 0.0045, 0.2546, 0.364], ["In", 0.2466, 0.994, 0.3615], ["Ga", 0.0011, 0.7474, 0.3676], ["In", 0.2444, 0.4975, 0.3666], ["Ga", 0.5043, 0.2533, 0.3603], ["In", 0.7471, 0.9955, 0.3625], ["Ga", 0.5046, 0.7493, 0.3653], ["In", 0.7601, 0.5132, 0.3659], ["As", 0.1151, 0.125, 0.3189], ["As", 0.385, 0.375, 0.3189], ["As", 0.1151, 0.625, 0.3189], ["As", 0.385, 0.875, 0.3189], ["As", 0.6151, 0.125, 0.3189], ["As", 0.885, 0.375, 0.3189], ["As", 0.6151, 0.625, 0.3189], ["As", 0.885, 0.875, 0.3189], ["Ga", 0.0, 0.0, 0.2733], ["In", 0.25, 0.25, 0.2733], ["Ga", 0.0, 0.5, 0.2733], ["In", 0.25, 0.75, 0.2733], ["Ga", 0.5, 0.0, 0.2733], ["In", 0.75, 0.25, 0.2733], ["Ga", 0.5, 0.5, 0.2733], ["In", 0.75, 0.75, 0.2733], ["As", 0.1151, 0.375, 0.2278], ["As", 0.385, 0.125, 0.2278], ["As", 0.1151, 0.875, 0.2278], ["As", 0.385, 0.625, 0.2278], ["As", 0.6151, 0.375, 0.2278], ["As", 0.885, 0.125, 0.2278], ["As", 0.6151, 0.875, 0.2278], ["As", 0.885, 0.625, 0.2278], ["Ga", 0.0, 0.25, 0.1822], ["In", 0.25, 0.0, 0.1822], ["Ga", 0.0, 0.75, 0.1822], ["In", 0.25, 0.5, 0.1822], ["Ga", 0.5, 0.25, 0.1822], ["In", 0.75, 0.0, 0.1822], ["Ga", 0.5, 0.75, 0.1822], ["In", 0.75, 0.5, 0.1822], ["As", 0.1151, 0.125, 0.1367], ["As", 0.385, 0.375, 0.1367], ["As", 0.1151, 0.625, 0.1367], ["As", 0.385, 0.875, 0.1367], ["As", 0.6151, 0.125, 0.1367], ["As", 0.885, 0.375, 0.1367], ["As", 0.6151, 0.625, 0.1367], ["As", 0.885, 0.875, 0.1367], ["Ga", 0.9931, 0.0069, 0.092], ["In", 0.249, 0.2551, 0.0904], ["Ga", 0.9934, 0.5127, 0.0903], ["In", 0.2457, 0.754, 0.0946], ["Ga", 0.5054, 0.0013, 0.0895], ["In", 0.7449, 0.2572, 0.0913], ["Ga", 0.4962, 0.5066, 0.0917], ["In", 0.7442, 0.758, 0.0885], ["As", 0.1282, 0.4053, 0.0466], ["As", 0.395, 0.1449, 0.0433], ["As", 0.128, 0.8931, 0.049], ["As", 0.3749, 0.634, 0.0473], ["As", 0.6378, 0.4132, 0.0462], ["As", 0.8784, 0.1312, 0.0454], ["As", 0.6287, 0.898, 0.04], ["As", 0.884, 0.6395, 0.0415], ["Ga", 0.0008, 0.2752, 0.0133], ["In", 0.292, 0.9751, 0.0034], ["Ga", 0.0142, 0.7769, 0.004], ["In", 0.2109, 0.5713, 0.9954], ["Ga", 0.5244, 0.2932, 0.0051], ["In", 0.7311, 0.0787, 0.9852], ["Ga", 0.4938, 0.7648, 0.0076], ["In", 0.7814, 0.5026, 0.985], ["Al", 0.9789, 0.0492, 0.6159], ["O", 0.3859, 0.1383, 0.4999], ["La", 0.3045, 0.1849, 0.8475], ["O", 0.8086, 0.8344, 0.534], ["O", 0.973, 0.8748, 0.9602], ["O", 0.7493, 0.8138, 0.7791], ["Al", 0.7384, 0.6535, 0.6588], ["O", 0.6046, 0.1998, 0.971], ["Al", 0.2274, 0.6411, 0.6258], ["O", 0.8514, 0.37, 0.4778], ["O", 0.1335, 0.1023, 0.475], ["Al", 0.69, 0.1063, 0.8233], ["La", 0.0696, 0.6799, 0.7996], ["O", 0.6303, 0.2412, 0.4931], ["O", 0.9341, 0.6838, 0.7496], ["O", 0.5819, 0.7424, 0.4967], ["O", 0.6952, 0.994, 0.9303], ["Al", 0.5521, 0.2491, 0.5931], ["O", 0.7928, 0.5188, 0.6743], ["Al", 0.8788, 0.971, 0.5305], ["La", 0.4848, 0.6886, 0.8391], ["Al", 0.2416, 0.5944, 0.7059], ["Al", 0.6277, 0.6665, 0.9248], ["Al", 0.4985, 0.7268, 0.6183], ["Al", 0.334, 0.0143, 0.5245], ["Al", 0.4915, 0.5627, 0.7484], ["La", 0.5711, 0.3032, 0.9037], ["Al", 0.6077, 0.816, 0.7611], ["La", 0.7647, 0.9976, 0.6765], ["O", 0.1897, 0.7051, 0.6747], ["O", 0.4695, 0.8643, 0.6367], ["O", 0.7833, 0.0795, 0.5342], ["Al", 0.0041, 0.9989, 0.8323], ["O", 0.0488, 0.3445, 0.6558], ["O", 0.9212, 0.3385, 0.7481], ["Al", 0.7858, 0.0691, 0.8949], ["O", 0.701, 0.2635, 0.5889], ["O", 0.9812, 0.9572, 0.4916], ["O", 0.3118, 0.7936, 0.8821], ["La", 0.2787, 0.2376, 0.9543], ["O", 0.2516, 0.0406, 0.9462], ["O", 0.3377, 0.0566, 0.7706], ["O", 0.2129, 0.91, 0.5201], ["Al", 0.4822, 0.8304, 0.5247], ["O", 0.5389, 0.5329, 0.5739], ["Al", 0.8477, 0.7955, 0.7366], ["O", 0.4179, 0.1699, 0.9092], ["Al", 0.726, 0.8174, 0.5815], ["O", 0.5104, 0.2931, 0.6416], ["Al", 0.9069, 0.2227, 0.7844], ["O", 0.3882, 0.5953, 0.7126], ["O", 0.1588, 0.2327, 0.8948], ["O", 0.1571, 0.6793, 0.5172], ["O", 0.5639, 0.1031, 0.5864], ["O", 0.9546, 0.8585, 0.8249], ["O", 0.568, 0.6752, 0.7679], ["O", 0.7009, 0.1779, 0.8715], ["O", 0.3092, 0.2886, 0.7827], ["O", 0.245, 0.3021, 0.6075], ["O", 0.1307, 0.9583, 0.7296], ["O", 0.3072, 0.5833, 0.9381], ["O", 0.5893, 0.6489, 0.6507], ["Al", 0.0744, 0.3297, 0.8649], ["Al", 0.4633, 0.0049, 0.6102], ["Al", 0.2487, 0.6583, 0.8923], ["O", 0.5168, 0.8716, 0.7994], ["O", 0.5463, 0.1185, 0.8085], ["La", 0.8196, 0.5128, 0.7499], ["Al", 0.1059, 0.0223, 0.5235], ["O", 0.3231, 0.582, 0.8543], ["Al", 0.4756, 0.9244, 0.6877], ["O", 0.0096, 0.2749, 0.8203], ["O", 0.9275, 0.0444, 0.8761], ["O", 0.4136, 0.8694, 0.9757], ["Al", 0.4412, 0.462, 0.5405], ["O", 0.8009, 0.7183, 0.8596], ["O", 0.3789, 0.9905, 0.8499], ["O", 0.3242, 0.0545, 0.6218], ["O", 0.4842, 0.3173, 0.5508], ["O", 0.2456, 0.8423, 0.7967], ["Al", 0.3272, 0.1937, 0.7413], ["O", 0.9758, 0.1412, 0.7011], ["La", 0.9468, 0.7369, 0.9111], ["Al", 0.0891, 0.2103, 0.677], ["O", 0.7468, 0.6025, 0.5267], ["Al", 0.4852, 0.2466, 0.5014], ["O", 0.3644, 0.738, 0.5266], ["O", 0.8504, 0.125, 0.6195], ["O", 0.4306, 0.3442, 0.8521], ["O", 0.5481, 0.5482, 0.9017], ["O", 0.187, 0.7685, 0.5976], ["O", 0.5748, 0.4563, 0.7253], ["O", 0.7631, 0.1904, 0.7885], ["Al", 0.4557, 0.0037, 0.8026], ["La", 0.0536, 0.0542, 0.9324], ["O", 0.9863, 0.9344, 0.6488], ["O", 0.4477, 0.3926, 0.9634], ["O", 0.2029, 0.2196, 0.7124], ["O", 0.1054, 0.6737, 0.8778], ["O", 0.951, 0.5268, 0.8105], ["La", 0.8148, 0.506, 0.8604], ["O", 0.5928, 0.9043, 0.7188], ["La", 0.5628, 0.3261, 0.7807], ["Al", 0.337, 0.4471, 0.8304], ["Al", 0.1624, 0.4092, 0.6279], ["O", 0.1915, 0.3997, 0.8386], ["O", 0.1374, 0.5359, 0.5929], ["La", 0.7286, 0.3918, 0.5347], ["O", 0.8569, 0.4436, 0.5867], ["O", 0.0967, 0.1988, 0.9786], ["O", 0.9041, 0.3659, 0.9823], ["Al", 0.8033, 0.8425, 0.8289], ["O", 0.4315, 0.9433, 0.5583], ["O", 0.6979, 0.1951, 0.6847], ["La", 0.9237, 0.605, 0.5709], ["O", 0.9992, 0.0076, 0.5638], ["O", 0.4177, 0.918, 0.4819], ["La", 0.1787, 0.9029, 0.6565], ["O", 0.2427, 0.499, 0.6611], ["O", 0.791, 0.7082, 0.6102], ["O", 0.5399, 0.6466, 0.9708], ["O", 0.8858, 0.9355, 0.7291], ["O", 0.9821, 0.0819, 0.7858], ["Al", 0.8689, 0.3124, 0.9328], ["O", 0.086, 0.6702, 0.9701], ["O", 0.343, 0.9002, 0.7094], ["O", 0.5804, 0.7616, 0.5713], ["O", 0.4362, 0.5003, 0.7932], ["O", 0.745, 0.3965, 0.9268], ["O", 0.7384, 0.9748, 0.8438], ["O", 0.8527, 0.1623, 0.9368], ["O", 0.217, 0.1, 0.5505], ["O", 0.0369, 0.4892, 0.515], ["Al", 0.2606, 0.9306, 0.7529], ["O", 0.1425, 0.9909, 0.855], ["Al", 0.597, 0.6272, 0.5345], ["O", 0.7208, 0.9501, 0.6046], ["Al", 0.5497, 0.1926, 0.6804], ["Al", 0.2327, 0.1567, 0.6008], ["O", 0.4642, 0.2208, 0.7234], ["O", 0.5706, 0.7807, 0.8971], ["O", 0.9587, 0.3749, 0.8952], ["Al", 0.452, 0.538, 0.9451], ["O", 0.3758, 0.6434, 0.6181], ["O", 0.1068, 0.1241, 0.6307], ["La", 0.118, 0.3728, 0.7664], ["La", 0.4878, 0.9559, 0.9153], ["Al", 0.1677, 0.5353, 0.5357], ["O", 0.4077, 0.342, 0.4691], ["O", 0.5182, 0.0533, 0.6638], ["La", 0.469, 0.4874, 0.656], ["Al", 0.2579, 0.8967, 0.8477], ["O", 0.7702, 0.6325, 0.9373], ["O", 0.7054, 0.4488, 0.8082], ["O", 0.3006, 0.4812, 0.5316], ["La", 0.8296, 0.3255, 0.6492], ["O", 0.5388, 0.51, 0.4996], ["Al", 0.2315, 0.7808, 0.5476], ["Al", 0.7263, 0.1002, 0.5834], ["O", 0.7651, 0.7609, 0.6944], ["O", 0.1687, 0.5571, 0.7505], ["Al", 0.0, 0.0262, 0.7346]]}, "structure_after_r2scan": {"lattice_angstrom": [[11.782, 0.0, 0.0], [0.0, 11.782, 0.0], [0.0, 0.0, 32.327]], "sites_fractional": [["Ga", 0.0211, 0.0008, 0.4422], ["In", 0.2507, 0.2074, 0.4582], ["Ga", 0.9683, 0.4415, 0.4647], ["In", 0.2669, 0.7352, 0.4666], ["Ga", 0.4775, 0.9667, 0.4382], ["In", 0.7457, 0.2347, 0.4459], ["Ga", 0.4765, 0.451, 0.4483], ["In", 0.7502, 0.7138, 0.481], ["As", 0.1127, 0.3547, 0.4169], ["As", 0.3805, 0.1156, 0.4014], ["As", 0.1293, 0.8493, 0.4105], ["As", 0.3822, 0.6127, 0.4129], ["As", 0.6166, 0.3669, 0.4022], ["As", 0.8852, 0.1138, 0.4044], ["As", 0.6326, 0.8516, 0.4141], ["As", 0.8863, 0.6166, 0.4225], ["Ga", 0.0006, 0.2497, 0.3643], ["In", 0.2397, 0.9861, 0.3616], ["Ga", 0.9959, 0.7422, 0.3672], ["In", 0.2397, 0.492, 0.3676], ["Ga", 0.498, 0.2464, 0.3604], ["In", 0.7397, 0.9877, 0.3636], ["Ga", 0.5009, 0.7451, 0.3661], ["In", 0.7558, 0.5086, 0.3666], ["As", 0.1151, 0.125, 0.3189], ["As", 0.385, 0.375, 0.3189], ["As", 0.1151, 0.625, 0.3189], ["As", 0.385, 0.875, 0.3189], ["As", 0.6151, 0.125, 0.3189], ["As", 0.885, 0.375, 0.3189], ["As", 0.6151, 0.625, 0.3189], ["As", 0.885, 0.875, 0.3189], ["Ga", 0.0, 0.0, 0.2733], ["In", 0.25, 0.25, 0.2733], ["Ga", 0.0, 0.5, 0.2733], ["In", 0.25, 0.75, 0.2733], ["Ga", 0.5, 0.0, 0.2733], ["In", 0.75, 0.25, 0.2733], ["Ga", 0.5, 0.5, 0.2733], ["In", 0.75, 0.75, 0.2733], ["As", 0.1151, 0.375, 0.2278], ["As", 0.385, 0.125, 0.2278], ["As", 0.1151, 0.875, 0.2278], ["As", 0.385, 0.625, 0.2278], ["As", 0.6151, 0.375, 0.2278], ["As", 0.885, 0.125, 0.2278], ["As", 0.6151, 0.875, 0.2278], ["As", 0.885, 0.625, 0.2278], ["Ga", 0.0, 0.25, 0.1822], ["In", 0.25, 0.0, 0.1822], ["Ga", 0.0, 0.75, 0.1822], ["In", 0.25, 0.5, 0.1822], ["Ga", 0.5, 0.25, 0.1822], ["In", 0.75, 0.0, 0.1822], ["Ga", 0.5, 0.75, 0.1822], ["In", 0.75, 0.5, 0.1822], ["As", 0.1151, 0.125, 0.1367], ["As", 0.385, 0.375, 0.1367], ["As", 0.1151, 0.625, 0.1367], ["As", 0.385, 0.875, 0.1367], ["As", 0.6151, 0.125, 0.1367], ["As", 0.885, 0.375, 0.1367], ["As", 0.6151, 0.625, 0.1367], ["As", 0.885, 0.875, 0.1367], ["Ga", 0.9918, 0.0071, 0.0923], ["In", 0.2478, 0.2543, 0.0903], ["Ga", 0.9924, 0.5119, 0.0902], ["In", 0.2471, 0.7529, 0.094], ["Ga", 0.5037, 0.0008, 0.0891], ["In", 0.7456, 0.2554, 0.0913], ["Ga", 0.4968, 0.5048, 0.0919], ["In", 0.7472, 0.7549, 0.088], ["As", 0.1217, 0.398, 0.0464], ["As", 0.3892, 0.1395, 0.0433], ["As", 0.1203, 0.8881, 0.05], ["As", 0.3771, 0.6283, 0.0477], ["As", 0.6318, 0.4053, 0.0462], ["As", 0.8717, 0.1232, 0.0457], ["As", 0.6241, 0.8907, 0.0403], ["As", 0.8801, 0.6299, 0.0407], ["Ga", 0.99, 0.269, 0.013], ["In", 0.2824, 0.9689, 0.0045], ["Ga", 0.0123, 0.7669, 0.0044], ["In", 0.2129, 0.5614, 0.998], ["Ga", 0.516, 0.2854, 0.0048], ["In", 0.7161, 0.0639, 0.9872], ["Ga", 0.4932, 0.7548, 0.0049], ["In", 0.766, 0.4899, 0.9848], ["Al", 0.9675, 0.0148, 0.6155], ["O", 0.3815, 0.1123, 0.4986], ["La", 0.2838, 0.1625, 0.8471], ["O", 0.8064, 0.8021, 0.5392], ["O", 0.9626, 0.86, 0.9608], ["O", 0.7305, 0.7864, 0.7835], ["Al", 0.7172, 0.6111, 0.6628], ["O", 0.5913, 0.1855, 0.9717], ["Al", 0.2119, 0.6101, 0.625], ["O", 0.8414, 0.3572, 0.4778], ["O", 0.1244, 0.0827, 0.4754], ["Al", 0.6681, 0.0866, 0.8251], ["La", 0.062, 0.6296, 0.8057], ["O", 0.6236, 0.2185, 0.4911], ["O", 0.9276, 0.657, 0.7581], ["O", 0.5773, 0.7217, 0.4979], ["O", 0.6795, 0.9756, 0.9329], ["Al", 0.5423, 0.2214, 0.593], ["O", 0.7674, 0.4719, 0.6743], ["Al", 0.8706, 0.9407, 0.5311], ["La", 0.4496, 0.681, 0.8398], ["Al", 0.2175, 0.5633, 0.7055], ["Al", 0.6295, 0.6655, 0.9146], ["Al", 0.4836, 0.6932, 0.6184], ["Al", 0.3256, 0.9902, 0.524], ["Al", 0.4616, 0.5439, 0.7502], ["La", 0.5503, 0.2867, 0.9038], ["Al", 0.5923, 0.7864, 0.7614], ["La", 0.7502, 0.976, 0.678], ["O", 0.1638, 0.6694, 0.673], ["O", 0.4541, 0.8321, 0.6359], ["O", 0.7678, 0.0416, 0.5353], ["Al", 0.9755, 0.965, 0.8358], ["O", 0.0365, 0.3079, 0.6572], ["O", 0.905, 0.3058, 0.7477], ["Al", 0.7663, 0.0522, 0.897], ["O", 0.6915, 0.2334, 0.5887], ["O", 0.9697, 0.9354, 0.4904], ["O", 0.2785, 0.7753, 0.886], ["La", 0.2618, 0.2285, 0.9533], ["O", 0.2351, 0.0308, 0.9478], ["O", 0.3218, 0.0238, 0.77], ["O", 0.2043, 0.8827, 0.519], ["Al", 0.4746, 0.8074, 0.5245], ["O", 0.5288, 0.5057, 0.575], ["Al", 0.8311, 0.7567, 0.7426], ["O", 0.4011, 0.1539, 0.9098], ["Al", 0.7158, 0.7865, 0.5856], ["O", 0.4976, 0.2633, 0.6414], ["Al", 0.8912, 0.1875, 0.7836], ["O", 0.3624, 0.5766, 0.7131], ["O", 0.1418, 0.2187, 0.8935], ["O", 0.1531, 0.6532, 0.5157], ["O", 0.553, 0.075, 0.5883], ["O", 0.9173, 0.8233, 0.8388], ["O", 0.539, 0.6522, 0.7718], ["O", 0.6815, 0.1605, 0.873], ["O", 0.2942, 0.2522, 0.7816], ["O", 0.2301, 0.2699, 0.6069], ["O", 0.1169, 0.9203, 0.7309], ["O", 0.3024, 0.5688, 0.9399], ["O", 0.5703, 0.6175, 0.6527], ["Al", 0.0511, 0.307, 0.8617], ["Al", 0.452, 0.9747, 0.6107], ["Al", 0.2241, 0.6397, 0.8978], ["O", 0.5039, 0.8553, 0.7977], ["O", 0.5227, 0.1013, 0.8117], ["La", 0.8022, 0.4849, 0.7512], ["Al", 0.0969, 0.9965, 0.5227], ["O", 0.2911, 0.5665, 0.8568], ["Al", 0.4636, 0.8878, 0.6874], ["O", 0.0009, 0.2366, 0.8175], ["O", 0.9064, 0.028, 0.878], ["O", 0.4054, 0.8638, 0.9785], ["Al", 0.431, 0.4362, 0.5414], ["O", 0.7343, 0.6994, 0.8687], ["O", 0.3578, 0.9666, 0.8504], ["O", 0.3121, 0.0224, 0.6216], ["O", 0.4782, 0.2911, 0.5501], ["O", 0.2356, 0.811, 0.7992], ["Al", 0.3132, 0.1572, 0.7406], ["O", 0.9629, 0.1009, 0.7029], ["La", 0.9263, 0.724, 0.9117], ["Al", 0.0743, 0.1713, 0.6772], ["O", 0.7368, 0.5781, 0.529], ["Al", 0.479, 0.2235, 0.5], ["O", 0.359, 0.7141, 0.5277], ["O", 0.8397, 0.0912, 0.6197], ["O", 0.4003, 0.329, 0.8544], ["O", 0.5409, 0.5409, 0.8978], ["O", 0.1758, 0.7389, 0.5969], ["O", 0.5415, 0.4348, 0.7268], ["O", 0.7482, 0.1572, 0.7891], ["Al", 0.4378, 0.9824, 0.8038], ["La", 0.0376, 0.0399, 0.933], ["O", 0.9753, 0.8969, 0.6464], ["O", 0.4456, 0.3864, 0.9631], ["O", 0.1899, 0.1819, 0.7114], ["O", 0.0789, 0.6392, 0.8836], ["O", 0.9231, 0.4964, 0.8161], ["La", 0.7825, 0.4775, 0.8622], ["O", 0.5865, 0.8621, 0.7155], ["La", 0.5273, 0.3072, 0.7819], ["Al", 0.3089, 0.4336, 0.8334], ["Al", 0.1485, 0.3751, 0.6285], ["O", 0.1639, 0.3842, 0.8346], ["O", 0.125, 0.5058, 0.5935], ["La", 0.7195, 0.3683, 0.5363], ["O", 0.8481, 0.4171, 0.5879], ["O", 0.0819, 0.1896, 0.978], ["O", 0.8923, 0.3561, 0.9812], ["Al", 0.764, 0.8178, 0.8353], ["O", 0.4253, 0.9203, 0.5572], ["O", 0.6826, 0.1638, 0.6842], ["La", 0.913, 0.5814, 0.5747], ["O", 0.9913, 0.9804, 0.563], ["O", 0.4041, 0.8918, 0.4802], ["La", 0.1649, 0.8685, 0.657], ["O", 0.2275, 0.4635, 0.6624], ["O", 0.7766, 0.6789, 0.617], ["O", 0.5399, 0.6431, 0.9666], ["O", 0.8701, 0.8917, 0.7273], ["O", 0.9576, 0.0374, 0.787], ["Al", 0.8504, 0.2932, 0.9335], ["O", 0.0951, 0.6666, 0.9724], ["O", 0.3317, 0.8637, 0.7102], ["O", 0.5718, 0.7315, 0.5732], ["O", 0.4012, 0.4803, 0.7939], ["O", 0.7258, 0.3766, 0.928], ["O", 0.7112, 0.9555, 0.8475], ["O", 0.8343, 0.1441, 0.9395], ["O", 0.2093, 0.0723, 0.5499], ["O", 0.0244, 0.4692, 0.5165], ["Al", 0.2486, 0.8943, 0.7537], ["O", 0.1161, 0.961, 0.8561], ["Al", 0.5857, 0.6032, 0.5361], ["O", 0.7047, 0.9197, 0.6078], ["Al", 0.5339, 0.1612, 0.6802], ["Al", 0.2209, 0.1244, 0.6011], ["O", 0.4492, 0.1905, 0.7232], ["O", 0.5362, 0.7746, 0.8959], ["O", 0.9338, 0.3448, 0.8923], ["Al", 0.452, 0.533, 0.9435], ["O", 0.3599, 0.6112, 0.6183], ["O", 0.0944, 0.0891, 0.6309], ["La", 0.1047, 0.3335, 0.7622], ["La", 0.4724, 0.9487, 0.9169], ["Al", 0.1581, 0.5106, 0.5359], ["O", 0.4008, 0.3214, 0.4687], ["O", 0.5039, 0.0201, 0.6651], ["La", 0.4492, 0.4562, 0.659], ["Al", 0.2356, 0.8743, 0.8492], ["O", 0.7631, 0.6151, 0.9384], ["O", 0.6811, 0.4185, 0.8075], ["O", 0.2896, 0.452, 0.5328], ["La", 0.8185, 0.2939, 0.6499], ["O", 0.5266, 0.4901, 0.5007], ["Al", 0.2237, 0.753, 0.5474], ["Al", 0.7137, 0.068, 0.5844], ["O", 0.7455, 0.6806, 0.7091], ["O", 0.145, 0.521, 0.7497], ["Al", 0.9838, 0.9835, 0.7359]]}, "definitions": "The barrier for holes is the channel's valence edge less the insulator's, and that for electrons is the insulator's conduction edge less the channel's. By our own rule, the glass's valence edge passes over one filled level for every 20 anions, which in oxides usually puts it 0.2 to 0.7 eV under the highest, and with nitrogen can put it further. Its conduction edge passes over up to as many empty levels that are spread over fewer than ten atoms.", "run_times": ["r²SCAN and HSE06 on the channel's crystal in our DFT code (8 atoms): 279 s on 16 vCPUs (AMD EPYC).", "melt, quench and vibrations of the glass with PET-MAD, 6 runs (110 atoms): 1,191 to 2,491 s each on 4 vCPUs (AMD EPYC, Intel Xeon).", "r²SCAN relaxation of the glass in our DFT code, 6 runs (110 atoms): 117 to 290 s each on 16 vCPUs (AMD EPYC).", "levels of the glass in our DFT code, once with HSE06 and twice with dielectric-dependent PBE0, 6 runs (110 atoms): 220 to 383 s each on 16 vCPUs (AMD EPYC, Intel Xeon).", "melt and quench of the insulator on the channel with PET-MAD, 10 runs (250 atoms): 653 to 1,737 s each on 16 vCPUs (AMD EPYC, Intel Xeon).", "r²SCAN relaxation of the stack in our DFT code, 10 runs (250 atoms): 226 to 835 s each on 16 vCPUs (AMD EPYC, Intel Xeon)."]}